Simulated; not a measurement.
{"formula": "Dy", "space_group": "P6_3/mmc", "property": "relaxed structure and ground state", "method": {"name": "optB88-vdW", "program": "VASP 6.6.1", "in_general": "The crystal is relaxed with density functional theory in VASP, a plane-wave PAW code, using optB88-vdW, a nonlocal van der Waals functional, with spin. DFT starts from a learned potential's guess (PET-MAD or PET-OMat) where that lies near the starting structure, and from the starting structure too where the guess goes far. A few collinear magnetic orders are tried wherever a moment survives, and the relaxation keeps the starting symmetry unless such an order lowers it. All this is at 0 K, for perfectly ordered crystals, without zero-point energy, spin–orbit coupling or a Hubbard U. VASP gives the energies, forces and stresses, and our own optimiser moves the atoms and the cell, with the stress corrected for the finite cutoff.", "caveats": ["Holding 4f in the core can leave false steps in formation energy against La and Lu, which keep it in the valence. We haven't measured them in optB88-vdW. A frozen 4f shell overstates the lanthanides' contraction. In our r²SCAN tests against measured cells, insulators' volumes were typically 2% too large with Pr or Nd and 1 to 2% too small with Dy to Tm, against 0.5% too large with Y, La or Lu.", "Our PAW files hold the 4f electrons of Dy in the core, as those of a trivalent ion, so its 4f moments and levels are left out unless a method treats that shell by name."]}, "notes": ["Dy is calculated as trivalent, with its 4f electrons held in the core, so their moment and levels are left out.", "Holding 4f in the core can leave false steps in formation energy against La and Lu, which keep it in the valence. We haven't measured them in optB88-vdW. A frozen 4f shell overstates the lanthanides' contraction. In our r²SCAN tests against measured cells, insulators' volumes were typically 2% too large with Pr or Nd and 1 to 2% too small with Dy to Tm, against 0.5% too large with Y, La or Lu."], "values": {"volume_Å3_per_atom": 30.75, "density_g_per_cm3": 8.78, "formation_energy_eV_per_atom": 0.0, "band_gap_eV": 0.0, "magnetic_order_without_4f_moments": "none"}, "structure": {"cell": {"a": 3.569, "c": 5.575}, "sites": [["Dy", "2c", "1/3", "2/3", 0.25]], "relaxed_in": "optB88-vdW", "starting_structure": "a measured one from the Crystallography Open Database", "before_relaxation": {"space_group": "P6_3/mmc", "cell": {"a": 3.59, "c": 5.647}, "sites": [["Dy", "2c", "1/3", "2/3", 0.25]]}}, "measured": ["Measured at an unlisted temperature: a = 3.590 Å and c = 5.647 Å (Spedding et al., Acta Crystallographica, 1956; COD 9010993). The relaxed volume is 2.4% smaller."], "notes_on_the_results": {"notes": ["Relaxed Dy: space group P6_3/mmc, 2 atoms in the primitive cell, 30.75 Å³ per atom, 8.78 g/cm³", "Neighbours: Dy has 12 Dy (6 at 3.47 and 6 at 3.57 Å) [anticuboctahedron].", "Formation energy: 0.000 eV per atom, from hcp Dy (space group P6_3/mmc).", "Magnetism: no moments. No lower state came from starting with parallel or opposed spins. Dy's 4f moment is left out, since its 4f electrons are held in the core.", "Band gap (optB88-vdW): none, so it is a metal. The density of states at the Fermi level, averaged over about 0.1 eV, is 1.84 per eV per atom."]}, "run_times": {"this_calculation": ["VASP, optB88-vdW single point, 7 runs (light settings): from 11 s (2 atoms, 756 k-points) to 58 s (4 atoms, 378 k-points, spin-polarised) on 16 vCPUs, summing to 3.1 min.", "The learned potential PET-OMat, finite-difference Hessian to precondition DFT's relaxation, 2 runs (2 atoms): 10 to 13 s each on 4 vCPUs (AMD EPYC).", "VASP, optB88-vdW relaxation, 2 runs (2 atoms, 4 steps): 51 s (847 k-points) and 79 s (2,250 k-points) on 16 vCPUs (Intel Xeon).", "VASP, optB88-vdW single point with band energies (2 atoms, 847 k-points, bands at 174 k-points): 34 s on 16 vCPUs (AMD EPYC).", "Together these used 95 vCPU-minutes."]}}